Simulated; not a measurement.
{"formula": "CeNiSb2", "space_group": "P2_1/m", "property": "orbital make-up of the electronic states", "method": {"name": "r²SCAN, with Löwdin's projections of the states", "program": "our DFT code", "known_error": "In our tests on 61 crystals, our DFT code and VASP agreed within 0.05 eV on a centre and 1 point on a share nine times in ten, but another choice of orbitals often changes a share by 10 to 60% of itself, and typically moves a centre by 0.1 eV, or by 0.3 for an early metal's d and 0.7 for a metal's p."}, "notes": ["Our DFT code projects the states on free atoms' orbitals, made orthogonal by Löwdin's method, and our own script averages over energy, so counts and shares are approximate.", "A shell's centre is the mean energy of the middle 80% of its filled states, over all its element's atoms, and its marks are the means around their 10% and 90% points. Its count includes its share of the bonds, so a formally empty shell has one too.", "Energies are from the Fermi level, and states are counted down to −12 eV, or −17 for Ce 5d, Sb 5s and Sb 5p. A shell may have gaps between its marks, so its centre is a mean and needn't be a level. Weight in a distant band can pull a mark far out, and the centre too.", "Densities of states are of both spins, and are converged to about 5%, except beside narrow peaks and in dips. Those at the Fermi level are averaged over about 0.1 eV, so beside a steep edge they take in its tail.", "The rest of the states lies in shells that aren't named, such as most elements' outer s, or in no orbital, as between the atoms. Most metals' empty p shells aren't projected on, so their neighbours' counts and shares take in part of that weight.", "The d shell of Ce is wide enough to take in part of the neighbours' states, so its weight in the filled states and at the Fermi level can be too high.", "These states are calculated without spin–orbit coupling, which would split Ce 4f and Sb 5p.", "The remaining notes are on the crystal's structure and ground state.", "r²SCAN leaves the 4f electron of trivalent Ce at the Fermi level, which can make an insulator a metal. A partly filled 4f shell has several states in r²SCAN, and a calculation can end in one that is up to 0.1 eV per atom above the lowest.", "r²SCAN can give a metal moments that are too large, or that the real one lacks, and can choose the wrong order."], "structure": {"cell": {"a": 4.421, "b": 4.376, "c": 9.804, "beta": 91.01}, "sites": [["Ce", "2e", 0.2399, 0.25, 0.2392], ["Ni", "2e", 0.7934, 0.25, 0.0012], ["Sb", "2e", 0.2788, 0.25, 0.8708], ["Sb", "2e", 0.7507, 0.25, 0.4995]], "relaxed_in": "r²SCAN", "starting_structure": "a calculated one from the Materials Project"}, "values": {"filled_shells": {"Ce 5d": {"electrons_per_atom": 2.3, "centre_eV": -2.69, "lower_mark_eV": null, "upper_mark_eV": -0.5}, "Ce 4f": {"electrons_per_atom": 1.2, "centre_eV": -0.42, "lower_mark_eV": -1.8, "upper_mark_eV": -0.1}, "Ni 3d": {"electrons_per_atom": 9.0, "centre_eV": -1.78, "lower_mark_eV": -3.3, "upper_mark_eV": -0.7}, "Sb 5s": {"electrons_per_atom": 1.6, "centre_eV": -9.52, "lower_mark_eV": -10.9, "upper_mark_eV": -5.4}, "Sb 5p": {"electrons_per_atom": 3.4, "centre_eV": -2.99, "lower_mark_eV": -5.4, "upper_mark_eV": -0.9}}, "states_at_the_fermi_level_per_eV_per_atom": 0.74, "mean_states_per_eV_per_atom_in_ranges_from_the_fermi_level": {"−1.5 to 0 eV": 1.09, "−0.3 to 0 eV": 1.05, "0 to 0.3 eV": 0.63, "0 to 1.5 eV": 1.58}, "shares_at_the_fermi_level_percent": {"Ce 4f": 35, "Ni 3d": 24, "Sb 5p": 22, "Ce 5d": 15, "Sb 5s": 2, "the rest": 3}, "states_at_the_fermi_level_per_eV_per_atom_of_its_element": {"Ce 5d": 0.44, "Ce 4f": 1.03, "Ni 3d": 0.69, "Sb 5s": 0.023, "Sb 5p": 0.32}}, "ground_state": {"method": "r²SCAN", "program": "our DFT code", "energy_above_hull_meV_per_atom": 25, "magnetic_order": "ferrimagnetic"}, "notes_on_the_results": {"notes": ["Part of Ce 5d lies far down, among the s bands, which pull its lower mark down to −8.2 eV, so that isn't given as a value.", "Within 1.5 eV of the Fermi level the density of states, per eV and atom and averaged over about 0.1 eV, is highest (5.61) at the upper end of that range. Within 1.5 eV of the Fermi level it is lowest (0.62) at +0.25 eV.", "The remaining notes are on the crystal's structure and ground state.", "The crystal's relaxation began in space group P4/nmm with 8 atoms in the primitive cell, and didn't keep that symmetry."]}, "run_times": {"this_property": ["Our DFT code, r²SCAN single point with density of states, 2 runs (16 atoms, 840-point k-mesh for the density of states, spin-polarised): 14 min (432 k-points) and 14 min (128 k-points) on 16 vCPUs (AMD EPYC)."]}}